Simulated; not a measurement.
{"property": "adsorption energy", "adsorbate": "NH3", "adsorbate_name": "ammonia", "adsorbate_formula": "H3N", "surface": "bare Cu₂O(111)", "series": ["Adsorption of the hydrides of C, N, O and F on bare Cu₂O(111), changing the element", "Adsorption of the hydrides of group 15 on bare Cu₂O(111), changing the element", "Adsorption of ammonia and the methylamines on bare Cu₂O(111), changing the number of methyl groups", "Adsorption of ammonia and the primary amines, RNH2, on bare Cu₂O(111), changing the group R", "Adsorption of NHx on bare Cu₂O(111), changing the number of H", "Adsorption of NH3 on bare oxides, changing the oxide"], "definition": "The energy of the slab with one adsorbate, less those of the relaxed clean slab and the free adsorbate, so that a negative one means binding. It has no zero-point, thermal or spin–orbit term.", "method": "Plane-wave PAW DFT in our DFT code, with a dipole correction and Gaussian smearing of 0.01 eV, extrapolated to none. r²SCAN+rVV10 relaxed the slabs at a cutoff of 570 eV with the Γ point. rev-vdW-DF2, RPBE-D3, HSE06-D3 and ωB97M-V are self-consistent single points on those structures, at 510 eV (570 for ωB97M-V). D3 is the dftd3 library's, with zero damping for RPBE and Becke–Johnson damping for HSE06. VASP 6.6.1 repeated the main single points at 600 eV, from two starts of the spins and with a free moment. The free adsorbate is in a box, at Γ. Our DFT code's cutoffs are the middle of a smooth edge, and its single points have its search for lower electronic states. The slab's runs have no spin, and that with the adsorbate was tested for a magnetic state.", "slab": "The slab was cut from the bulk crystal, with 4 trilayers, of which the lowest 2 are held. Its back is bare and relaxed. Its cell has 32 O and 64 Cu, and one adsorbate on one side, which is 0.81 per nm².", "search": "The learned potential PET-MAD with D3 proposed poses from 80 starts and 48 further moves. DFT took a few steps in 5 trials, and went on to relax 2. The search was for the whole molecule, and didn't look for its reactions, whose products may lie much lower. Starts were put in contact, so a barrier may lie between the gas and a structure here.", "known_errors": "Against 25 measured energies of small molecules on bare MgO, TiO₂ and ZnO, r²SCAN+rVV10 passed our check. It missed them by 0.12 eV on average (20% of their mean), always binding too strongly, and changes between like cases by 0.08 eV (23%). The other methods' errors in the energies were 9% in rev-vdW-DF2, 17% in RPBE-D3, 24% in HSE06-D3 and 19% in ωB97M-V. In 76 adsorptions of molecules on silicon and, less often, its oxide and nitride, mostly weak ones, the mean differences from our values corrected to CCSD(T) were 8% (0.05 eV) for r²SCAN+rVV10, 10% for rev-vdW-DF2, 12% for ωB97M-V, 15% for RPBE-D3 and 17% for HSE06-D3. In 70 random cases, two searches that were at least as thorough as this one differed by over 0.05 eV in five (by up to 1.2 eV, or about 50%), and in a sixth only one of them found a minimum with the molecule whole. So a lower structure is missed in a few per cent or more. In 25 cases, 1.3 to 2 times the area moved the energy by 0.02 eV on average (1%), and 0.19 at most. In 27 cases on nine crystalline faces, a slab half as thick again moved it by 0.01 eV on average (1%) and 0.08 at most, but on rutile TiO₂(110) the thickness moved it by up to 0.3 eV (12%).", "notes": ["This is the stoichiometric face, whose singly bonded Cu have sunk sideways, 1.6 Å from their sites, and move easily. A face without them may be more stable, and wasn't tried.", "Relaxed again without the adsorbate, the slab ended 0.11 eV below its first form in r²SCAN+rVV10, and the energies count from that lower one. The search was then made again on the lowered slab, and its counts are of that second one."], "adsorption_energy_eV": {"r²SCAN+rVV10": -1.61, "rev-vdW-DF2": -1.51, "RPBE-D3": -1.57, "HSE06-D3": -1.69, "ωB97M-V": -1.79, "r²SCAN+rVV10 in VASP": -1.62}, "agreement": "The 5 functionals agree on the sign. They span 0.28 eV, or 17% of r²SCAN+rVV10's value.", "log10_of_the_desorption_rate_per_s": {"about": "Only an estimate, which takes the binding energy for the barrier. Its prefactor of 1e15 per second is assumed, and could be off by two or three powers of ten. Each 0.1 eV of error in the energy is about another, and r²SCAN+rVV10 mostly binds too strongly, so the true rate is probably higher, and may lie outside the range. A reaction may come first.", "150 °C": {"r²SCAN+rVV10": -4, "range_over_the_functionals": [-6, -3]}, "300 °C": {"r²SCAN+rVV10": 1, "range_over_the_functionals": [-1, 2]}}, "in_r²SCAN+rVV10": {"geometry": {"about": "A bond here is a distance within 0.4 Å of the sum of two covalent radii, or 0.3 Å with H.", "binding": "Its N is bonded to 1 Cu of the surface.", "bonds_to_the_surface": {"adsorbate N (which had bonds to 3 H) to surface Cu (which had bonds to 1 O)": {"ang": [1.91], "bond_index_ICOBI": [0.37]}}, "height_of_its_lowest_N_over_the_outermost_O_ang": 1.29, "its_most_changed_bonds_free_and_adsorbed_ang": {"N–H": [[1.013, 1.019], [1.013, 1.018], [1.013, 1.016]]}, "angles_free_and_adsorbed_deg": {"at its bonded N": [[106.4, 106.5, 106.5], [108.1, 108.3, 108.6]]}, "largest_move_in_the_slab_but_for_H_ang": {"Cu": 0.95}, "shortest_distance_to_its_periodic_images_ang": 10.32}, "parts_of_the_energy_eV": {"straining_the_slab": 0.41, "straining_the_adsorbate": 0.01, "joining_the_two_in_those_shapes": -2.03}, "rVV10's_term_within_the_whole_eV": -0.14, "bader_charges_e": {"net_on_the_adsorbate's_atoms": 0.16, "at_its_closest_bonds_before_and_after": {"adsorbate N (which had bonds to 3 H)": [-1.05, -1.1], "surface Cu (which had bonds to 1 O)": [0.33, 0.54]}}, "dipole_of_the_free_adsorbate_debye": 1.5, "shift_of_the_vacuum_level_on_adsorption_eV": -0.79, "vibrations": {"about": "Harmonic and unscaled. The slab is fixed but for atoms bonded to the adsorbate (unless 6.5 or more times as heavy as their partner), so some modes are partly the slab's. The zero-point change is with all of it fixed. The adsorbed list has only modes with over 12% of their kinetic energy on the adsorbate. Modes against the surface are rough, and those under 100 cm⁻¹ aren't listed.", "free_per_cm": [3594, 3594, 3467, 1668, 1667, 1039], "adsorbed_per_cm": [3531, 3508, 3403, 1644, 1640, 1220, 665, 648, 494, 211, 182, 113, 106], "change_of_zero_point_energy_on_adsorption_eV": 0.12}, "structure": {"about": "In Å, from the slab's nearest atom, with z along the outward normal.", "cell_ang": [[11.965, 0.0, 0.0], [-5.982, 10.362, 0.0], [0.0, 0.0, 26.0]], "adsorbate": ["N 0.21 0.02 1.90", "H 0.15 0.99 2.21", "H -0.50 -0.51 2.39", "H 1.12 -0.35 2.16"], "nearest_atoms_of_the_slab": ["Cu 0.00 0.00 0.00", "O -0.35 3.03 0.65", "O 3.06 -1.49 0.49", "Cu 1.22 2.58 -0.15", "Cu 3.03 0.20 -0.17", "Cu 1.59 -2.31 -0.18", "Cu -1.82 2.21 0.02", "Cu -1.67 -2.73 -0.05", "O -3.24 -2.18 0.64", "O -0.28 0.05 -1.82", "Cu -3.39 -0.52 -0.06"]}}, "orbital_levels_from_the_vacuum_eV": {"about": "A thin slab's edges differ from a thick crystal's, and may be those of either face. An empty level within 1.2 eV of the vacuum is left out.", "r²SCAN+rVV10": {"free_adsorbate": {"highest_filled": -6.49}, "clean_slab_on_the_mesh": {"highest_filled": -5.04, "lowest_empty": -4.18}, "with_the_adsorbate_on_the_mesh": {"highest_filled": -4.25, "lowest_empty": -3.35, "shares_of_those_on_the_adsorbate": [0.0, 0.01]}}, "HSE06": {"free_adsorbate": {"highest_filled": -7.36}, "clean_slab_on_the_mesh": {"highest_filled": -5.63, "lowest_empty": -3.61}, "with_the_adsorbate_on_the_mesh": {"highest_filled": -4.88, "lowest_empty": -2.8, "shares_of_those_on_the_adsorbate": [0.0, 0.01]}}}, "runs_below": "They are those on the slab with its adsorbate, and any that ran out of memory. The references' had like inputs, and are left out with their warnings. The first steps were stopped after six on purpose, which our DFT code can call a failure.", "run_times": ["search for poses with the learned potential PET-MAD-S 1.6.0 and D3, 2 runs (100 atoms): 719 to 1,286 s each on 16 vCPUs (AMD EPYC).", "r²SCAN+rVV10 first steps from several poses in our DFT code, 4 runs (100 atoms): 70 to 593 s each on 8 vCPUs (AMD EPYC, Intel Xeon).", "r²SCAN+rVV10 relaxation in our DFT code, 3 runs (100 atoms): 55 to 154 s each on 8 vCPUs (AMD EPYC).", "r²SCAN+rVV10 forces at displaced structures, for vibrations, in our DFT code (100 atoms): 712 s on 8 vCPUs (AMD EPYC).", "r²SCAN+rVV10 single point in our DFT code, 2 runs (100 atoms): 612 to 716 s each on 8 vCPUs (AMD EPYC).", "rev-vdW-DF2 and RPBE single points in our DFT code (100 atoms): 54 s on 8 vCPUs (AMD EPYC).", "HSE06 single point in our DFT code (100 atoms): 14 s on one H200.", "ωB97M-V single point in our DFT code (100 atoms): 26 s on one H200."]}